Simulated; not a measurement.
{"formula": "Ac6NpO12", "space_group": "R-3", "property": "orbital make-up of the electronic states", "method": {"name": "r²SCAN+U (U = 1 eV on Np), with Löwdin's projections of the states", "program": "dft", "known_error": "We haven't tested it with a U on an f shell, and without a U another choice of orbitals often changes a share by 10 to 60% of itself, and typically moves a centre by 0.1 eV, or by 0.3 for an early metal's d and 0.7 for a metal's p."}, "notes": ["The DFT code projects the states on free atoms' orbitals, made orthogonal by Löwdin's method, and our own script averages over energy, so counts and shares are approximate.", "A shell's centre is the mean energy of the middle 80% of its filled states, over all its element's atoms, and its marks are the means around their 10% and 90% points. Its count includes its share of the bonds, so a formally empty shell has one too.", "What a shell has below the lowest energy that is counted, as in the 2s bands of N, O and F, is left out, so its count can be short.", "Energies are from the valence-band top, and states are counted down to −12 eV. A shell may have gaps between its marks, so its centre is a mean and needn't be a level. Weight in a distant band can pull a mark far out, and the centre too.", "The U lowers the filled states of the shell that it acts on and raises the empty ones, so these figures depend on its size.", "In reality the 5f states of Np are much changed by spin–orbit coupling and by correlation, which are left out, so their figures are only a rough guide.", "The shares of the highest filled and the lowest empty state are means over any states that are degenerate with them. Those within 0.3 eV can differ, since a flatter band nearby can outweigh that state.", "The rest of the states lies in shells that aren't named, such as most elements' outer s, or in no orbital, as between the atoms. Most metals' empty p shells aren't projected on, so their neighbours' counts and shares take in part of that weight.", "The d shells of Ac and Np are wide enough to take in part of the neighbours' states, so their weight in the filled states can be too high.", "The f shell of Ac is empty in the free atom, so its count is mixed in from other states, and its weight in the filled states depends much on the projection.", "The remaining notes are on the crystal's structure and ground state.", "The ground state's moments on neptunium are the spins alone, without the orbital moments that spin–orbit coupling brings. The real moments on neptunium, and their order, may be quite different, or they may vanish.", "With spin–orbit coupling a gap in r²SCAN+U is usually too narrow, so it needn't be nearer the real one than the gap without.", "r²SCAN+U can choose the wrong magnetic order, or give one to a crystal that really has none."], "caution": "The crystal's structure or ground state is in some doubt; see the notes after the results.", "values": {"filled_shells": {"Ac 6d": {"electrons_per_atom": 1.1, "centre_eV": -1.75, "lower_mark_eV": -3.2, "upper_mark_eV": -0.7}, "Ac 5f": {"electrons_per_atom": 0.4, "centre_eV": -1.14, "lower_mark_eV": -4.4, "upper_mark_eV": -0.2}, "Np 6d": {"electrons_per_atom": 1.6, "centre_eV": -3.03, "lower_mark_eV": -3.3, "upper_mark_eV": -2.2}, "Np 5f": {"electrons_per_atom": 3.5, "centre_eV": -1.4, "lower_mark_eV": -2.5, "upper_mark_eV": -0.4}, "O 2p": {"electrons_per_atom": 4.7, "centre_eV": -1.47, "lower_mark_eV": -3.0, "upper_mark_eV": -0.3}}, "shares_within_0.3_eV_of_the_valence_band_top_percent": {"O 2p": 83, "Ac 5f": 6, "Ac 6d": 3, "Np 5f": 1, "the rest": 7}, "shares_within_0.3_eV_of_the_conduction_band_bottom_percent": {"Np 5f": 82, "O 2p": 13, "Ac 6d": 2, "Ac 5f": 1, "the rest": 2}, "shares_of_the_highest_filled_state_percent": {"O 2p": 84, "Ac 5f": 7, "Ac 6d": 2, "the rest": 6}, "shares_of_the_lowest_empty_state_percent": {"Np 5f": 86, "O 2p": 9, "Ac 6d": 3, "Ac 5f": 1, "the rest": 1}, "other_spins_edge_below_the_valence_band_top_eV": 0.0, "other_spins_edge_above_the_conduction_band_bottom_eV": 0.13, "top_and_bottom_have_opposite_spins": false}, "structure": {"cell": {"a": 10.789, "c": 10.318}, "sites": [["Ac", "18f", 0.046, 0.2536, 0.6488], ["Np", "3a", 0, 0, 0], ["O", "18f", 0.0379, 0.2273, 0.4046], ["O", "18f", 0.0408, 0.183, 0.8953]], "relaxed_in": "r²SCAN+U (U = 1 eV on Np)", "starting_structure": "a calculated one from the Alexandria database"}, "ground_state": {"method": "r²SCAN+U", "program": "dft", "energy_above_hull_meV_per_atom": 0, "magnetic_order": "ferromagnetic", "kind_of_order_is_decided_in_this_method": false}, "notes_on_the_results": {"notes": ["The remaining notes are on the crystal's structure and ground state.", "The magnetic order is undecided, since the lowest states are too close to rank with confidence. The spins lie 7.1 Å or more apart and hardly couple, so they would be paramagnetic at all but the lowest temperatures.", "The electrons with a U may settle in several states, and this is the lowest that a search found in this cell."]}, "run_times": {"this_property": ["r²SCAN+U single point with density of states (19 atoms, 4×4×4 k-mesh, 8×8×8 k-mesh for the density of states, spin-polarised): 2.0 min on 16 vCPUs (Intel Xeon)."]}}